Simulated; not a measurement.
{"property": "core-level binding energies and their shifts (XPS)", "surface": "bare Cu(111)", "species": "thiophene (thiophene), adsorbed whole. Its S is bonded to 1 Cu of the surface.", "structure_from": "r²SCAN+rVV10 in our DFT code relaxed it, after a search with a learned potential. It's the lowest structure found in which the adsorbate stays whole, and its reactions, which may lead lower, weren't searched for. In that functional it lies at -0.83 eV from the clean slab and the free adsorbate.", "series": ["Core levels after adsorption of aromatic rings on bare Cu(111), changing the ring", "Core levels after adsorption of thiophene on the close-packed faces of bare metals, changing the metal", "Core levels after adsorption of thiophene on the metals, nitrides and oxides that meet in selective deposition, changing the surface"], "slab": "The slab was cut from the bulk crystal, with 4 atomic layers. The lowest 2 are held at the bulk's places. Here its cell has 64 Cu, 4 C, S and 4 H in all, on 0.88 nm², which makes 1.14 of the added species per nm².", "definition": "A binding energy is the energy that takes one electron out of that atom's core shell, with the other electrons relaxed and the nuclei held, as in the main line of an X-ray photoelectron spectrum (XPS). It counts from the Fermi level. For a shift from a gas, the clean face's work function is added. A shift is this line less the other, so that a positive one is a higher binding energy. Its initial-state part is the change in the depth of the shell's Kohn–Sham level without a hole, and its final-state part is the rest, which is negative where the hole is better screened. Satellites, multiplets and vibrations are left out.", "method": "Plane-wave PAW DFT in VASP 6.6.1, in r²SCAN, RPBE and PBEsol, all on that one structure, with a cutoff of 450 eV, real-space projectors, Gaussian smearing of 0.15 eV, a shifted 4×4 mesh, and the Coulomb kernel cut off across the vacuum. The PAW files are Cu, C, S_GW and H. Each energy is the difference of two self-consistent total energies, with and without the hole (ΔSCF). The hole is spherical and has no spin, and the rest of the core is frozen. The runs have no spin. The electron goes to the Fermi level. Our own classical correction, for a charge and its mirror image with the calculated dipole, takes out the repulsion of the hole's periodic images. Charges are Bader's, from critic2, and count the hole's own. They're only a rough guide to a shift, since a hole makes its atom's basin swell, and the border between two atoms of one element moves easily. So a species' gain of Bader electrons overstates what the hole draws from the slab, most of all where its atom is bonded to the surface. A bond here is a distance within about 0.4 Å of the sum of two covalent radii.", "scale": "The calculation gives only differences, so each functional is made to match one measured line of each element, which no shift depends on: S 2p3/2 at 170.2 eV in H2S gas (as given by Jolly, 1980); C 1s at 290.84 eV in CH4 gas (as given by Wang and Chong, 2025); Cu 2p3/2 at 932.7 eV from the Fermi level in copper (as given by the X-Ray Data Booklet).", "known_errors": "Our lab check was on faces of metals, clean and with atoms or small molecules. r²SCAN missed 19 measured shifts of the substrate's own top atoms by 0.07 eV on average, or 20% of their mean size (RPBE by 0.06 eV and PBEsol by 0.06 eV), and by 0.1 at most, and had the right sign in 15 of the 15 of 0.2 eV or more. It missed 34 binding energies by 0.20 eV on average, or 0.05% (RPBE by 0.26 eV and PBEsol by 0.27 eV), and by 0.7 at most. In a change of those from one species or surface to another it missed by 0.29 eV, or 23% of the changes' mean size. That met our own marks. It had no case like this one, with such a species on this sort of substrate, so these values' errors may be larger. On the molecules by which we chose the PAW files, r²SCAN's shifts differed on average from those of all-electron PySCF, whose whole core relaxes, by 0.29 eV for S (6%; 6 molecules; 0.05 eV in the final-state part alone), 0.05 eV for C (1%; 10 molecules; 0.03 eV in the final-state part alone) and 0.09 eV for Cu (16%; 3 molecules; 0.10 eV in the final-state part alone). In tests on Al, Cu or Ru, a line moved by 0.02 eV on average and 0.07 at most with the holes twice as far apart, at the same coverage (6 holes, in PBEsol); by 0.01 eV on average and 0.02 at most with a finer k-mesh (6 holes, in PBEsol); by 0.04 eV on average and 0.14 at most with a cutoff of 600 eV and exact projectors (6 holes, in r²SCAN). At the top of a tall species the holes' distance moved one by 0.11 eV. No thicker slab of a metal was tested. No shift of a surface species from a free molecule was checked against measurements, and such a one also has the error of the face's vacuum level. The lines are for this coverage, and include the field of the species in the other cells. In three PBEsol tests outside metals, a quarter of the coverage moved a line by 0.14 to 0.37 eV, or 14 to 27% of the species' change to the vacuum level. A line also depends on its structure: bonds 0.02 Å shorter moved one molecule's Hf 4f by 0.22 eV.", "substrate": {"about": "Its own lines are of a hole in a supercell of 64 atoms of the bulk crystal, at the slab's calculated lattice. The scales' crystals have lattices of their own, so even a pure metal's line can differ a little from the one that sets its scale.", "binding_energy_eV": {"Cu 2p3/2": {"r²SCAN": 932.8, "RPBE": 932.81, "PBEsol": 932.81}}, "clean_face's_work_function_eV": {"r²SCAN": 4.85, "RPBE": 4.61, "PBEsol": 4.92}, "work_function_with_the_species_in_r²SCAN_eV": 3.84}, "lines": [{"line": "S 2p3/2", "atom": "S1", "which_is": "S in thiophene, bonded to 2 C, and to Cu of the surface", "atoms_like_it_with_itself": 1, "bond_lengths_ang": {"C": [1.73, 1.73], "surface Cu": [2.42]}, "height_over_the_clean_face's_outermost_heavy_atom_ang": 2.5, "binding_energy_eV": {"r²SCAN": 164.25, "RPBE": 164.22, "PBEsol": 164.19}, "shifts": [{"from": "free thiophene's S bonded to 2 C", "eV": {"r²SCAN": -0.74, "RPBE": -0.96, "PBEsol": -0.79}, "initial-state_part_in_r²SCAN_eV": 1.99, "final-state_part_in_r²SCAN_eV": -2.73}], "in_r²SCAN": {"bader_charge_without_and_with_the_hole_e": [0.22, -0.07], "species'_gain_of_bader_electrons_with_the_hole": 0.68, "correction_for_the_hole's_images_already_included_eV": -0.01}}, {"line": "C 1s", "atom": "C2", "which_is": "C in thiophene, bonded to H, C and S", "atoms_like_it_with_itself": 2, "bond_lengths_ang": {"H": [1.08], "C": [1.37], "S": [1.73]}, "height_over_the_clean_face's_outermost_heavy_atom_ang": 2.6, "binding_energy_eV": {"r²SCAN": 284.78, "RPBE": 284.73, "PBEsol": 284.81}, "shifts": [{"from": "free thiophene's C bonded to H, C and S", "eV": {"r²SCAN": -1.08, "RPBE": -1.29, "PBEsol": -1.09}, "initial-state_part_in_r²SCAN_eV": 1.8, "final-state_part_in_r²SCAN_eV": -2.88}], "in_r²SCAN": {"bader_charge_without_and_with_the_hole_e": [-0.38, -1.3], "species'_gain_of_bader_electrons_with_the_hole": 0.77, "correction_for_the_hole's_images_already_included_eV": -0.01}}, {"line": "C 1s", "atom": "C3", "which_is": "C in thiophene, bonded to H and 2 C", "atoms_like_it_with_itself": 2, "bond_lengths_ang": {"H": [1.08], "C": [1.37, 1.42]}, "height_over_the_clean_face's_outermost_heavy_atom_ang": 2.7, "binding_energy_eV": {"r²SCAN": 284.68, "RPBE": 284.61, "PBEsol": 284.65}, "shifts": [{"from": "free thiophene's C bonded to H and 2 C", "eV": {"r²SCAN": -0.91, "RPBE": -1.13, "PBEsol": -0.95}, "initial-state_part_in_r²SCAN_eV": 1.84, "final-state_part_in_r²SCAN_eV": -2.75}], "in_r²SCAN": {"bader_charge_without_and_with_the_hole_e": [0.02, -1.25], "species'_gain_of_bader_electrons_with_the_hole": 0.7, "correction_for_the_hole's_images_already_included_eV": -0.02}}, {"line": "Cu 2p3/2", "atom": "Cu4", "which_is": "surface Cu bonded to 9 Cu, and to S of the species", "atoms_like_it_with_itself": 1, "bond_lengths_ang": {"Cu": "2.51 to 2.58", "species S": [2.42]}, "height_over_the_clean_face's_outermost_heavy_atom_ang": 0.1, "binding_energy_eV": {"r²SCAN": 932.85, "RPBE": 932.84, "PBEsol": 932.84}, "shifts": [{"from": "the substrate's own line", "eV": {"r²SCAN": 0.04, "RPBE": 0.03, "PBEsol": 0.03}, "initial-state_part_in_r²SCAN_eV": 0.02, "final-state_part_in_r²SCAN_eV": 0.02}], "in_r²SCAN": {"bader_charge_without_and_with_the_hole_e": [0.06, 0.55], "correction_for_the_hole's_images_already_included_eV": 0.0}}], "agreement_of_the_functionals": {"shifts_whose_sign_they_agree_on": 3, "shifts_whose_sign_they_disagree_on": 0, "other_shifts_within_0.1_eV_of_zero_in_one_or_more": 1, "their_mean_span": "0.16 eV, or 24% of the shifts' mean size"}, "clean_face's_top_atoms'_binding_energies_in_r²SCAN_eV": ["Cu bonded to 9 Cu, 0.0 Å deep: 932.48", "Cu bonded to 12 Cu, 2.0 Å deep: 932.77"], "structure": {"about": "In Å, with z along the outward normal. The atoms with lines are numbered, and the rest of the species and the slab's nearest atoms follow.", "cell_ang": [[10.07, 0.0, 0.0], [-5.035, 8.721, 0.0], [0.0, 0.0, 19.0]], "atoms": ["S1 0.00 0.00 0.00", "C2 0.45 1.67 0.12", "C3 2.49 0.55 0.28", "Cu4 -0.31 -0.19 -2.39", "C 1.81 1.80 0.28", "C 1.65 -0.51 0.13", "H 2.30 2.76 0.40", "H 3.57 0.45 0.40", "H 1.88 -1.57 0.14", "H -0.31 2.43 0.15", "Cu -1.56 -2.37 -2.48", "Cu -2.83 -0.18 -2.48", "Cu -1.53 0.53 -4.49", "Cu 0.97 0.54 -4.44", "Cu -0.29 -1.63 -4.49", "Cu -1.58 2.02 -2.50", "Cu 0.97 -2.39 -2.50", "Cu 0.96 2.04 -2.44", "Cu 2.26 -0.21 -2.44", "Cu 4.73 -4.52 -2.48", "Cu -5.31 -0.18 -2.48", "Cu 3.50 -2.38 -2.49", "Cu -1.54 -6.71 -2.49", "Cu -2.81 -4.52 -2.48", "Cu -2.80 -1.64 -4.50", "Cu -0.28 2.72 -4.50"]}, "run_times": ["the ground state of a slab in VASP, in PBEsol and then RPBE and then r²SCAN (73 atoms): 1,842 s on 16 vCPUs (AMD EPYC).", "a core hole of a slab in VASP, in PBEsol and then RPBE and then r²SCAN, 4 runs (73 atoms): 1,360 to 2,217 s each on 16 vCPUs (AMD EPYC, Intel Xeon)."]}